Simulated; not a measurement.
{"formula": "Y2CuZn", "space_group": "P4/mmm", "property": "orbital make-up of the electronic states", "method": {"name": "r²SCAN, with Löwdin's projections of the states", "program": "our DFT code", "known_error": "In our tests on 61 crystals, our DFT code and VASP agreed within 0.05 eV on a centre and 1 point on a share nine times in ten, but another choice of orbitals often changes a share by 10 to 60% of itself, and typically moves a centre by 0.1 eV, or by 0.3 for an early metal's d and 0.7 for a metal's p."}, "notes": ["Our DFT code projects the states on free atoms' orbitals, made orthogonal by Löwdin's method, and our own script averages over energy, so counts and shares are approximate.", "A shell's centre is the mean energy of the middle 80% of its filled states, over all its element's atoms, and its marks are the means around their 10% and 90% points. Its count includes its share of the bonds, so a formally empty shell has one too.", "In our tests against measurement (in arXiv:1505.05245 and arXiv:2007.11150), r²SCAN put the d states of Zn and Cd 1.6 to 3.2 eV too high.", "Energies are from the Fermi level, and states are counted down to −12 eV, or −17 for Y 4d and Zn 3d. A shell may have gaps between its marks, so its centre is a mean and needn't be a level. Weight in a distant band can pull a mark far out, and the centre too.", "Densities of states are of both spins, and are converged to about 5%, except beside narrow peaks and in dips. Those at the Fermi level are averaged over about 0.1 eV, so beside a steep edge they take in its tail.", "The rest of the states lies in shells that aren't named, such as most elements' outer s, or in no orbital, as between the atoms. Most metals' empty p shells aren't projected on, so their neighbours' counts and shares take in part of that weight.", "The d shell of Y is wide enough to take in part of the neighbours' states, so its weight in the filled states and at the Fermi level can be too high."], "caution": "The crystal's structure or ground state is in some doubt; see the notes after the results.", "structure": {"cell": {"a": 4.964, "c": 3.524}, "sites": [["Y", "2e", 0, 0.5, 0.5], ["Cu", "1a", 0, 0, 0], ["Zn", "1c", 0.5, 0.5, 0]], "relaxed_in": "r²SCAN", "starting_structure": "a calculated one from the Alexandria database"}, "values": {"filled_shells": {"Y 4d": {"electrons_per_atom": 2.4, "centre_eV": -1.89, "lower_mark_eV": -4.4, "upper_mark_eV": -0.3}, "Cu 3d": {"electrons_per_atom": 9.7, "centre_eV": -3.09, "lower_mark_eV": -3.4, "upper_mark_eV": -2.7}, "Zn 3d": {"electrons_per_atom": 9.9, "centre_eV": -7.32, "lower_mark_eV": -7.4, "upper_mark_eV": -7.2}}, "states_at_the_fermi_level_per_eV_per_atom": 0.62, "mean_states_per_eV_per_atom_in_ranges_from_the_fermi_level": {"−1.5 to 0 eV": 0.64, "−0.3 to 0 eV": 0.57, "0 to 0.3 eV": 0.78, "0 to 1.5 eV": 0.69}, "shares_at_the_fermi_level_percent": {"Y 4d": 67, "Cu 3d": 4, "Zn 3d": 1, "the rest": 29}, "states_at_the_fermi_level_per_eV_per_atom_of_its_element": {"Y 4d": 0.83, "Cu 3d": 0.091, "Zn 3d": 0.013}}, "ground_state": {"method": "r²SCAN", "program": "our DFT code", "energy_above_hull_meV_per_atom": 20, "magnetic_order": "none"}, "notes_on_the_results": {"notes": ["Within 1.5 eV of the Fermi level the density of states, per eV and atom and averaged over about 0.1 eV, is highest (1.36) at +0.35 eV. It stays above half of that from +0.12 to +0.68 eV. Within 1.5 eV of the Fermi level it is lowest (0.14) at +1.00 eV.", "The remaining notes are on the crystal's structure and ground state.", "Another structure of this formula, one built by analogy with a form of Tb₂CuZn, in space group P4/mmm too but with its atoms arranged differently, lies 6 meV per atom below the crystal."]}, "run_times": {"this_property": ["Our DFT code, r²SCAN single point with density of states (4 atoms, 490 k-points, 3,211-point k-mesh for the density of states): 35 s on 4 vCPUs (Intel Xeon)."]}}